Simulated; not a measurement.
{"material": "amorphous Ge₂₇Se₅₇S₁₆", "family": "infrared chalcogenide glasses", "design": {"base": "Se", "second": "S", "second_percent": 16, "third": "Ge", "third_percent": 27, "fourth": null, "fourth_percent": 0}, "nominal_atomic_percent": {"Ge": 27.0, "S": 16.0, "Se": 57.0}, "method": "One cell of this glass, which learned potentials quenched from the melt and DFT then relaxed. One cell's values scatter about the glass's. The melts were cooled under a load, which was chosen to bring six trial glasses near their measured densities. So fast a quench leaves more disorder than a real glass has, and the composition may really crystallise or unmix. VASP then calculated the cells in r²SCAN+rVV10 at one k-point, without spin. A cell counts as relaxed if no force is over 0.15 eV/Å. A learned potential proposes how the ions follow a strain or a field, and directions in which it slides are pinned. That can leave one cell's modulus a fifth too high. The moduli are Voigt's averages, an upper bound. Neighbours are counted within 0.4 Å of the sum of their covalent radii but not across four-membered rings, and their means are over the atoms. The mean bond length averages each kind of bond's median. The formation energy is from the elements' crystals and molecules, whose runs had their own cutoff and k-meshes, with no correction. The electrons' responses are plain r²SCAN's. The spectrum is of independent electrons on a finer mesh, with the empty bands raised by HSE06's shift. Tauc's line is fitted where α is 100,000 to 400,000 per cm. The index is at 1550 nm, from that spectrum alone. The index leaves out the defects' absorption, below the Tauc gap or under 0.25 eV in r²SCAN. A nearly gapless cell's index can be a fifth from the others'.", "check_against_measurements": {"summary": "Against measurements on chalcogenide films and glasses, this method's mean error, and its root-mean-square error in a change, were: density 3% low and 4% (32 cases, and 1 with no value); Young's modulus 14% low and 20% (32 cases); index 7% high and 11% (18 cases); dielectric constant κ 4% high and 24% (8 cases, and 2 with no value); Tauc gap 22% low and 29% (27 cases). Over amorphous materials of all sorts, they were 1% high and 2% for 50 bond lengths, and 1% high and 13% for 53 coordination numbers. Between like materials the Tauc gap did no better than predicting no change. There were too few cases to judge dielectric constant κ. No formation energy or thermal conductivity was compared.", "properties": {"density": {"bar": "met", "least_change_taken_as_resolved": "10%"}, "Young's modulus": {"bar": "missed, with an error in a change of 20%, against a bar of 13% and 44% for predicting no change", "least_change_taken_as_resolved": "22%"}, "refractive index": {"bar": "missed, with an error in a change of 11%, against a bar of 3.5% and 22% for predicting no change", "least_change_taken_as_resolved": "13%"}, "mean bond length": {"bar": "missed, with an error in a change of 2.7% among films, against a bar of 2% and 22% for predicting no change", "least_change_taken_as_resolved": "4%"}, "mean coordination number": {"bar": "missed, with an error in a change of 13% (15% among films), against a bar of 10% and 69% for predicting no change", "least_change_taken_as_resolved": "17%"}}, "failed": {"Tauc gap, between like materials": "an error in a change of 29%, against a bar of 9% and 24% for predicting no change"}}, "atoms_in_the_cell": {"Ge": 27, "S": 16, "Se": 57}, "density_g_per_cm3": 3.848, "youngs_modulus_gpa": 11.779, "mean_coordination": 2.54, "mean_bond_length_angstrom": 2.34, "formation_energy_ev_per_atom": -0.186, "static_dielectric_constant": 6.861, "refractive_index": 2.318, "tauc_gap_ev": 1.923, "bulk_modulus_gpa": 10.347, "shear_modulus_gpa": 4.495, "electronic_dielectric_constant": 5.36, "hse06_gap_between_levels_at_gamma_ev": 2.043, "failures": [], "structure_from_the_learned_potential": {"cubic_cell_side_angstrom": 14.364, "positions_angstrom": {"Ge": [[12.486, 4.784, 4.975], [11.247, 12.068, 11.979], [0.566, 6.179, 11.345], [12.119, 11.491, 8.687], [9.063, 9.916, 2.921], [7.12, 1.636, 13.707], [5.604, 10.47, 7.798], [11.694, 13.589, 0.178], [0.271, 6.745, 5.673], [7.865, 12.23, 5.125], [4.489, 13.67, 8.152], [5.427, 0.264, 10.795], [3.877, 9.723, 13.64], [2.199, 2.09, 2.998], [10.578, 8.673, 9.902], [2.801, 9.926, 2.015], [13.91, 8.443, 8.766], [3.866, 2.162, 0.201], [1.785, 2.972, 11.771], [9.133, 4.396, 6.09], [14.151, 1.71, 5.256], [3.918, 2.735, 8.899], [9.823, 2.381, 0.424], [4.948, 8.851, 10.369], [8.363, 0.839, 6.081], [5.885, 8.453, 1.95], [11.859, 10.681, 2.357]], "S": [[5.41, 2.476, 10.536], [4.582, 9.659, 3.33], [2.69, 1.267, 12.895], [4.171, 1.176, 3.471], [2.458, 7.175, 5.438], [12.179, 7.192, 9.383], [1.474, 3.124, 4.822], [13.676, 6.226, 3.727], [1.81, 2.604, 9.584], [7.864, 11.787, 2.938], [10.516, 5.82, 5.066], [9.848, 13.11, 13.38], [5.636, 3.295, 13.871], [4.039, 11.868, 6.971], [3.204, 9.686, 11.526], [2.563, 3.554, 1.351]], "Se": [[12.035, 1.564, 0.456], [13.053, 12.242, 6.657], [14.021, 8.907, 6.458], [6.5, 10.607, 10.009], [8.153, 0.963, 1.354], [13.988, 7.879, 12.703], [13.851, 2.805, 12.259], [12.997, 6.366, 14.165], [11.087, 5.638, 12.956], [9.853, 13.354, 5.828], [7.431, 6.008, 6.565], [5.684, 6.933, 11.602], [13.252, 4.539, 10.803], [11.812, 13.033, 2.464], [8.446, 2.684, 4.574], [4.243, 4.969, 8.213], [8.937, 2.638, 12.591], [10.905, 9.952, 4.43], [13.922, 10.508, 9.924], [13.767, 4.959, 6.989], [10.252, 9.784, 0.883], [9.374, 6.012, 0.133], [0.662, 0.461, 2.239], [4.64, 4.539, 4.517], [0.557, 13.983, 4.438], [4.478, 0.24, 1.493], [8.413, 1.773, 8.294], [3.89, 1.286, 7.013], [5.304, 6.198, 1.293], [3.013, 5.951, 3.698], [6.746, 13.795, 8.954], [6.232, 13.954, 12.888], [8.966, 6.97, 10.149], [0.93, 10.178, 3.418], [7.83, 7.939, 3.208], [7.302, 10.143, 6.174], [6.554, 5.277, 8.591], [2.96, 11.618, 0.353], [4.358, 8.473, 8.102], [13.624, 1.376, 7.543], [12.226, 2.588, 4.159], [3.42, 13.535, 10.265], [2.709, 8.065, 0.525], [6.218, 9.653, 14.252], [2.484, 5.166, 12.353], [0.289, 13.637, 7.662], [11.222, 13.268, 9.949], [13.257, 12.414, 13.206], [6.403, 4.932, 2.854], [10.613, 9.747, 12.014], [10.32, 10.087, 8.05], [9.962, 4.385, 1.73], [6.393, 14.047, 5.386], [13.806, 9.553, 1.678], [7.784, 7.829, 12.048], [1.43, 7.146, 9.355], [10.16, 3.385, 7.941]]}}, "structure_relaxed_by_dft": {"cubic_cell_side_angstrom": 14.439, "positions_angstrom": {"Ge": [[12.583, 4.804, 5.029], [11.336, 12.113, 12.045], [0.632, 6.201, 11.402], [12.217, 11.533, 8.717], [9.044, 10.014, 2.943], [7.108, 1.684, 13.771], [5.595, 10.588, 7.857], [11.698, 13.689, 0.176], [0.343, 6.768, 5.713], [7.873, 12.316, 5.2], [4.558, 13.812, 8.15], [5.462, 0.298, 10.829], [3.878, 9.666, 13.778], [2.202, 2.038, 3.01], [10.686, 8.715, 9.966], [2.757, 9.803, 2.089], [13.998, 8.449, 8.8], [3.856, 2.171, 0.176], [1.842, 2.977, 11.793], [9.193, 4.44, 6.104], [14.231, 1.69, 5.297], [3.986, 2.799, 8.929], [9.813, 2.442, 0.44], [4.942, 8.929, 10.424], [8.467, 0.855, 6.161], [5.889, 8.413, 2.025], [11.875, 10.732, 2.322]], "S": [[5.47, 2.519, 10.572], [4.532, 9.557, 3.429], [2.735, 1.255, 12.909], [4.174, 1.074, 3.425], [2.528, 7.201, 5.451], [12.241, 7.205, 9.392], [1.504, 3.088, 4.85], [13.787, 6.245, 3.78], [1.87, 2.624, 9.596], [7.855, 11.901, 3.001], [10.612, 5.854, 5.099], [9.888, 13.17, 13.397], [5.613, 3.347, 13.926], [4.102, 12.024, 6.942], [3.214, 9.716, 11.653], [2.504, 3.505, 1.333]], "Se": [[12.015, 1.591, 0.501], [13.134, 12.339, 6.69], [14.176, 8.934, 6.499], [6.489, 10.702, 10.078], [8.134, 1.0, 1.345], [14.124, 7.938, 12.72], [14.0, 2.84, 12.345], [13.079, 6.475, 14.194], [11.168, 5.701, 13.006], [9.894, 13.374, 5.91], [7.45, 6.044, 6.484], [5.77, 7.035, 11.648], [13.387, 4.564, 10.871], [11.825, 13.093, 2.453], [8.566, 2.666, 4.618], [4.269, 5.051, 8.278], [8.923, 2.727, 12.676], [10.939, 10.013, 4.41], [14.017, 10.533, 9.939], [13.863, 4.998, 7.04], [10.194, 9.888, 0.879], [9.428, 6.06, 0.097], [0.618, 0.453, 2.245], [4.597, 4.403, 4.441], [0.45, 14.015, 4.425], [4.467, 0.217, 1.412], [8.494, 1.826, 8.356], [3.997, 1.37, 7.015], [5.448, 6.145, 1.337], [3.039, 5.936, 3.715], [6.799, 13.89, 8.999], [6.236, 14.072, 12.938], [8.999, 7.081, 10.198], [0.834, 9.986, 3.454], [7.875, 8.007, 3.278], [7.291, 10.228, 6.232], [6.551, 5.524, 8.577], [2.911, 11.526, 0.452], [4.255, 8.657, 8.153], [13.735, 1.36, 7.598], [12.297, 2.597, 4.238], [3.449, 13.659, 10.247], [2.727, 7.962, 0.563], [6.219, 9.648, 14.397], [2.563, 5.176, 12.375], [0.315, 13.698, 7.716], [11.357, 13.314, 10.017], [13.311, 12.511, 13.323], [6.505, 4.963, 2.996], [10.834, 9.754, 12.097], [10.362, 10.169, 8.15], [9.982, 4.458, 1.734], [6.468, 14.19, 5.438], [13.796, 9.523, 1.662], [7.836, 8.026, 12.078], [1.447, 7.141, 9.369], [10.194, 3.489, 8.001]]}}, "run_times": ["melt and quench on a learned NEP in LAMMPS, and an anneal on PET-MAD-S 1.6, 6 runs (100 atoms): 927 to 976 s each on 4 vCPUs (AMD EPYC).", "r²SCAN+rVV10 relaxation in VASP, 6 runs (100 atoms): 501 to 2,202 s each on 16 vCPUs (AMD EPYC, Intel Xeon).", "r²SCAN response to a field in VASP, 4 runs (100 atoms): 1,347 to 2,800 s each on 16 vCPUs (AMD EPYC).", "r²SCAN+rVV10 force constants in VASP, 4 runs (100 atoms): 714 to 1,052 s each on 16 vCPUs (AMD EPYC).", "r²SCAN+rVV10 elastic constants in VASP, 6 runs (100 atoms): 889 to 2,300 s each on 16 vCPUs (AMD EPYC, Intel Xeon).", "HSE06 levels in VASP, 4 runs (100 atoms): 203 to 416 s each on 16 vCPUs (AMD EPYC).", "r²SCAN optical spectrum in VASP, 4 runs (100 atoms): 730 to 1,051 s each on 16 vCPUs (AMD EPYC)."]}